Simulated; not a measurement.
{"formula": "K4Na2Si6O15", "space_group": "C2/c", "property": "point defect", "of": {"defect": "interstitial Si"}, "method": {"name": "r²SCAN supercell at one k-point, searched from several starting structures in PBEsol, corrected for its size, and set against HSE06's band edges", "program": "VASP 6.6.1, with our DFT code for the band edges and the permittivity, and pydefect 0.10.1 for the correction"}, "notes": ["Charges from +4 to 0 were calculated, in a supercell of 108 atoms whose images lie 10.5 Å apart. There, at one mean-value k-point, away from Γ, VASP relaxed 18 defect structures with PBEsol, and then, with r²SCAN, the best at each charge that the defect held. A relaxation stops, often at its first step in the second functional, once it is predicted to gain under 4 meV more in the first or 8 meV in the second, and that gain is counted. One that runs out of steps may have up to 50 meV left. The size correction (after Kumagai and Oba) uses a static permittivity of 5.1 to 6.9 by axis.", "Each charge's spin was chosen at a k-point that splits degenerate levels, and in PBEsol unless another came close there, so a higher one may be the true one. Only its likeliest places were calculated, so a lower one may have been missed. Only the nearest neighbours are listed, so longer bonds may be left out.", "The remaining notes are on the crystal's structure and ground state.", "The gap in r²SCAN is typically 20 to 30% too narrow, by our tests."], "caution": "Some of these results are doubtful; see the notes after them.", "values": {"stable_charges": null, "transition_levels": null, "formation_energy_with_fermi_level_at_valence_band_top_eV": null, "formation_energy_with_fermi_level_in_mid_gap_eV": null}, "structure": {"cell": {"a": 19.759, "b": 7.329, "c": 12.685, "beta": 117.91}, "sites": [["K", "8f", 0.0634, 0.1257, 0.1686], ["K", "8f", 0.2479, 0.3167, 0.1634], ["Na", "8f", 0.0813, 0.4121, 0.5904], ["Si", "8f", 0.0665, 0.2463, 0.887], ["Si", "8f", 0.1507, 0.1076, 0.5007], ["Si", "8f", 0.1746, 0.4531, 0.3856], ["O", "4e", 0, 0.7249, 0.25], ["O", "8f", 0.0422, 0.3157, 0.9815], ["O", "8f", 0.0867, 0.0254, 0.8961], ["O", "8f", 0.1321, 0.3089, 0.435], ["O", "8f", 0.1441, 0.1144, 0.6194], ["O", "8f", 0.1457, 0.3434, 0.9021], ["O", "8f", 0.1596, 0.4164, 0.2545], ["O", "8f", 0.234, 0.04, 0.5144]], "relaxed_in": "r²SCAN", "starting_structure": "a measured one from the Crystallography Open Database"}, "ground_state": {"method": "r²SCAN", "program": "our DFT code", "energy_above_hull_meV_per_atom": 4, "magnetic_order": "none"}, "notes_on_the_results": {"notes": ["The band edges are HSE06's, by our DFT code, 6.0 eV apart. Aligned by the mean electrostatic potential, HSE06's valence-band top lies 0.82 eV below r²SCAN's, and its conduction-band bottom 0.27 eV above r²SCAN's, whose gap is 4.90 eV with the supercell's settings. Unless it is said below, a deep level stays put while those edges move, so its depth changes by that edge's shift.", "The defect's levels aren't settled, since at a charge of +4 and +2 the whole cell rearranged. Started from the same rearrangement, the perfect supercell gains nothing that matters in PBEsol, so the rearrangement is the defect's own, and reaches too far for this cell.", "The study goes on without counting those runs of the defect, so none of the numbers below is settled. That leaves no calculated state at a charge of +4 and +2, though one there may be stable. It may lie far lower, so any formation energy below may be far too high, and any charge beyond those that were calculated is a guess. As the Fermi level rises through the gap, the defect's charge goes from +1 to 0. (+1/0) lies 4.75 eV above the valence-band top and 1.23 eV below the conduction-band bottom.", "At a charge of +1, with one unpaired electron and 54% of the atoms' spin on one Si, it has 2 O at 1.75 to 1.82 Å, and one K atom has moved 1.7 Å away from it. At a charge of 0, it has 2 O at 1.79 to 1.89 Å, and one K atom has moved 1.4 Å away from it.", "Formation energy, not settled: 2.22 eV with the Fermi level in mid-gap (−0.78 eV at the valence-band top and 3.98 eV at the conduction-band bottom), under the conditions of growth that favour the defect most, with a chemical potential, counted from the element at 0 K, of 0.00 eV for Si, in equilibrium with elemental Si. Under the conditions that favour it least, it costs 7.18 eV more. Where the energy is below zero, the defect would form until it had moved the Fermi level. These energies put the crystal 4 meV per atom above its competing phases of other formulas, which is within the functional's error, so it is taken as level with them, which narrows the chemical potentials' range or fixes them.", "At a charge of 0 the defect can capture a hole from the valence-band top, which frees 4.75 eV. Its luminescence isn't settled, since its levels aren't, so these numbers are only for information. The atoms then move, by 4.0 amu^½ Å in mass-weighted distance, and give 1.86 eV to phonons, so the emission peaks at 2.89 eV. Of that relaxation, 0.44 eV is the correction for the cell's size, mostly for the ions' polarisation beyond it. The motion and its forces are only those within the cell. By the forces that set off that motion, the phonons' mean energy is 64 meV, and so the Huang–Rhys factor is 29. That makes the band 0.82 eV wide at half its height in the cold, and 0.89 eV at 300 K. The two states' parabolas cross 1.1 eV up, which is the classical barrier to capture without light. Any error in HSE06's gap passes into these energies.", "At a charge of +4 and +2 at least one starting structure didn't settle, or rearranged the whole cell, and is left out. No run was made at a negative charge, since the search stops where PBEsol shows no level of the defect's own for more electrons, so such a state isn't ruled out.", "These further numbers aren't settled. States at a charge of +4 and +2 aren't counted, since the whole cell rearranged. If they are counted, then by r²SCAN's own states, at +4, +2, +1 and 0, (+4/+2) lies 1.09 eV above the valence-band top, and (+2/+1) lies 1.78 eV below the conduction-band bottom. The formation energy in mid-gap is then 1.01 eV, under the conditions of growth that favour the defect most."], "on_the_method": {"known_error": "This sort of defect wasn't checked systematically, but donors' levels deeper than 0.1 eV were 0.4 eV from measured ones on average, and anion vacancies' 0.6 eV; formation energies were 0.5 eV off for Schottky and Frenkel pairs, nearly all in halides, and a like calculation of neutral oxygen vacancies was 0.8 eV off."}}, "run_times": {"this_property": ["Our DFT code, r²SCAN single point (54 atoms, 16 k-points): 23 s on 4 vCPUs (AMD EPYC).", "Our DFT code, HSE06 single point with band energies (54 atoms, 12 k-points, bands at 2 k-points): 6.3 min on 32 vCPUs (Intel Xeon).", "Our DFT code, r²SCAN single point with band energies (54 atoms, 30 k-points, bands at 4 k-points): 27 s on 4 vCPUs (Intel Xeon 6975P-C).", "Our DFT code, r²SCAN DFPT Γ-point phonons, permittivity and Born charges with their ground state (54 atoms, 16 k-points, further k-points of its own for the field's response): 2.1 min on 16 vCPUs (AMD EPYC).", "pydefect, finite-size charge corrections, 14 runs: 2 to 3 s each on 4 vCPUs, summing to 35 s.", "Its runs, timed or not, include those on the perfect crystal, and any on an element, but not those behind its hull of competing phases."]}}